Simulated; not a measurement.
{"subject": "Diffusion of one Mo adatom on bare β-Si₃N₄(0001)", "series": ["Adatoms on bare β-Si₃N₄(0001), in which the adatom changes", "Mo adatoms on bare faces of compounds and semiconductors, in which the substrate changes"], "substrate": "The cell has H₁₈N₆₀Si₄₅ and one adatom, in 13.16 × 13.16 Å at 120°, and is 22.8 Å high. The slab was cut from the bulk crystal, with five atomic planes. Its lowest layers are held at the bulk's places, and their cut bonds are capped with H. Its top was annealed with the learned potential PET-MAD-S 1.6, and r²SCAN+rVV10 then chose among several forms. Its lattice constants are r²SCAN+rVV10's. This is the cleaved face, whose threefold Si and twofold N atoms have states in the gap. The crystal's own narrow channels run straight through the slab, to its held back. So a structure in which the slab's atoms have moved far can count some of that gain as binding. The clean slab was relaxed in each semilocal method, also from one random shake, which found nothing lower by over 0.02 eV.", "method": {"r²SCAN+rVV10": "Plane-wave PAW in the DFT code, with a cutoff of 510 eV (the middle of a smooth one), 2 × 2 k-points centred on Γ, Gaussian smearing of 0.01 eV extrapolated to zero, and a dipole correction. Spin is collinear, with a free moment. Each site and saddle is converged to 0.03 eV/Å on DFT's own forces, and each saddle's DFT curvature along its path is negative or nearly zero, unless a doubt says otherwise. Forces had an SCF tolerance of 1e-6 eV an atom, which is looser than the default. Each energy had the default, and the program's search for lower electronic states.", "rev-vdW-DF2": "Converged in the same way in the same cell, with a cutoff of 510 eV. Its points began at r²SCAN+rVV10's, and it had no search of its own for other sites or paths.", "PBEsol": "Converged in the same way in the same cell, with a cutoff of 510 eV. Its points began at r²SCAN+rVV10's, and it had no search of its own for other sites or paths.", "HSE06+D3(BJ)": "Single points on r²SCAN+rVV10's structures, at 510 eV, with the search for lower electronic states. D3 has its published weights, under which its coefficients can jump along a path, so the barriers are HSE06's without it. Only each route's highest saddle was repeated.", "search": "The learned potential PET-MAD-S v1.6.0 and then PET-OMat-S v1.0.0, corrected to this case's 281 r²SCAN+rVV10 points, proposed the structures. From 17 unlike places it found 38 sites and traced 80 paths between sites. Exchange with the surface's atoms isn't covered. Every energy here is DFT's, but which sites a saddle joins, and the stability of each point in other directions, rest on that corrected potential. Routes that stop at a minimum beneath the surface weren't sought.", "left_out": "The energies have no zero-point or thermal part, and no spin–orbit coupling. The cell is neutral, and the surface has no defects but those named."}, "known_errors": ["Against 87 measured barriers on flat faces, mostly of metals, r²SCAN+rVV10's median error is 26% (0.08 eV), more often too high than too low, which misses our mark of 20%. Between cases that share an adatom or a substrate and differ by over 0.1 eV, it has the right order in 169 of 186 pairs, with a mean error of 47% of the mean difference. The measurements have errors too, and those of different laboratories sometimes differ severalfold. Only 9 of them aren't on metals (Ge(001), Si(001), TiO2(110), graphene), and there the median error is 31% (0.09 eV), or 26% in PBEsol.", "Against 26 measured adsorption energies of metal atoms, nearly all on metals, r²SCAN+rVV10's median error is 26% (0.53 eV; always guessing the measured median gives 15%), and it binds too strongly in 21. That misses our mark of 10%.", "A harder search from other starts, begun on another potential, was made for 19 random cases of this sort (4 slower ones, on the less symmetric faces above all, had not ended, and may do worse). It changed 1 of 18 barriers by over 0.03 eV (+0.12 eV), and 3 more had a value in only one of the searches. Rearranged structures are only met by chance, and it met one over 0.1 eV below the usual search's lowest in 4 of those cases. In one its lowest site was 0.1 eV (3%) lower.", "Thicker or wider slabs of this sort weren't tried with an adatom."], "meanings": "An adsorption energy is from the clean slab and the free atom, and is negative where the atom binds. A barrier for hopping is the highest saddle on the lowest route that was found from the adatom's lowest site to a copy of it, less that site's energy. A structure counts as rearranged, and not as a site, if an atom of the slab has left its place, or if the adatom lies over 2 Å below where it would touch the slab from above (by covalent radii).", "doubts": ["Some of these results are doubtful; see the notes after them."], "energies_eV": {"barrier for hopping, in the easiest direction": {"r²SCAN+rVV10": 2.583, "rev-vdW-DF2": 2.776, "PBEsol": 3.061, "HSE06": 2.636}, "adsorption energy": {"r²SCAN+rVV10": -5.211, "rev-vdW-DF2": -5.908, "PBEsol": -6.288, "HSE06+D3(BJ)": -5.384}}, "agreement_between_methods": ["The barrier for hopping spans 0.478 eV among these 4 methods, or 17% of their mean size.", "The adsorption energy spans 1.077 eV among these 4 methods, or 19% of their mean size.", "They agree on the sign of each energy that more than one of them gives."], "rates_per_second": {"about": "At 25, 100, 250 and 400 °C, for crossing one copy of that saddle from the site that its barrier counts from, by transition-state theory with no tunnelling or recrossing. Every method takes r²SCAN+rVV10's prefactors, which treat the adatom alone, on a held slab, as a quantum harmonic oscillator. The prefactors haven't been checked against measurements, and an error of 0.1 eV in a barrier changes a rate 49-fold at 25 °C and 5.6-fold at 400 °C.", "hopping, in the easiest direction": {"prefactor": "4.3e12, 4.3e12, 4.3e12, 4.3e12 (from vibrations of 4.6, 5.6 and 8.2 THz at the site, and 5.3 and 9.5 THz across the saddle)", "r²SCAN+rVV10": "9.4e-32, 5.6e-23, 5.6e-13, 2.0e-7", "rev-vdW-DF2": "5.1e-35, 1.4e-25, 7.7e-15, 7.0e-9", "PBEsol": "7.8e-40, 1.9e-29, 1.4e-17, 5.2e-11", "HSE06": "1.2e-32, 1.1e-23, 1.7e-13, 7.9e-8", "fastest_over_slowest": "1.2e8, 2.9e6, 4.0e4, 3.8e3"}}, "routes_in_r²SCAN+rVV10": {"barrier for hopping, in the easiest direction": "Routes of this height span the whole plane. On the corrected potential one of them has 11 moves, of 0.1, 0.4, 0.1, 0.5, 2.6, 2.3, 0.2, 0.4, 2.7, 0.6 and 0.4 Å, and advances by (0.0, -7.6) Å. A move of under 0.3 Å is the surface's own rearrangement, such as a dimer's flip."}, "sites_and_saddles_in_r²SCAN+rVV10": {"lowest site": {"nearest_neighbours_A": "1 N at 2.01, 1 N at 2.04, 1 N at 2.33, 1 Si at 2.54, 1 Si at 2.78", "height_over_the_clean_slab's_outermost_atom_A": 0.34, "most_displaced_atom_of_the_slab": "N, by 1.15 Å, with its neighbours 1 Si at 1.82, 1 Si at 1.83, 1 Mo at 2.01 Å", "adatom's_Bader_charge_e": 1.43, "adatom's_Hirshfeld_moment_muB": 2.12, "cell's_moment_muB": 2.0, "highest_filled_and_lowest_empty_level_at_the_sampled_k_points_from_the_vacuum_eV": {"r²SCAN+rVV10": [-5.58, -3.85], "HSE06+D3(BJ)": [-5.96, -3.46]}, "atoms_around_the_adatom_A": "Mo 0.00 0.00 0.00; N -1.31 1.46 -0.42; N 1.65 -0.95 -0.72; N -1.94 -1.11 -0.65; Si 0.72 -2.37 -0.56; Si 1.92 1.97 -0.40; Si -2.73 0.35 -0.76; N 1.69 1.38 -2.07; Si 2.34 -0.24 -2.09; N -0.13 -2.55 -2.09; Si -1.82 -2.17 -1.99; Si -1.65 2.31 -2.00; N -2.84 1.12 -2.27; N 1.81 -1.04 -3.53; N -0.59 2.33 -3.44"}, "saddle of the hop": {"energy_over_the_lowest_site_eV": 2.583, "nearest_neighbours_A": "1 N at 1.76, 1 Si at 2.40", "height_over_the_clean_slab's_outermost_atom_A": 1.23, "most_displaced_atom_of_the_slab": "Si, by 1.22 Å, with its neighbours 1 N at 1.74, 1 N at 1.78, 1 N at 1.81, 1 Mo at 2.40 Å", "adatom's_Bader_charge_e": 0.93, "adatom's_Hirshfeld_moment_muB": 2.69, "cell's_moment_muB": 2.0, "highest_filled_and_lowest_empty_level_at_the_sampled_k_points_from_the_vacuum_eV": {"r²SCAN+rVV10": [-4.59, -3.47], "HSE06+D3(BJ)": [-4.99, -2.98]}, "adatom's_rough_share_of_the_motion_along_the_path": 0.78, "atoms_around_the_adatom_A": "Mo 0.00 0.00 0.00; N -1.16 -0.01 -1.32; Si 1.90 -0.08 -1.47; N 1.67 1.69 -1.18; Si -1.82 0.19 -2.90; N 1.48 -0.83 -2.98; Si 0.82 3.05 -1.72; N 1.63 -3.24 -1.48; N 3.66 0.18 -1.59; N -0.36 2.86 -2.94"}, "other site 1": {"energy_over_the_lowest_site_eV": 0.061, "nearest_neighbours_A": "1 N at 1.95, 1 N at 2.02, 1 N at 2.22, 1 Si at 2.47", "height_over_the_clean_slab's_outermost_atom_A": 0.02, "most_displaced_atom_of_the_slab": "Si, by 1.22 Å, with its neighbours 1 N at 1.73, 1 N at 1.77, 1 N at 1.83, 1 Mo at 2.47 Å", "adatom's_Bader_charge_e": 1.52, "adatom's_Hirshfeld_moment_muB": 1.85, "cell's_moment_muB": 2.0, "highest_filled_and_lowest_empty_level_at_the_sampled_k_points_from_the_vacuum_eV": {"r²SCAN+rVV10": [-5.39, -4.09]}, "atoms_around_the_adatom_A": "Mo 0.00 0.00 0.00; N -1.63 1.06 -0.15; N 1.27 -1.53 -0.37; N 1.26 0.77 -1.66; Si 1.83 1.65 -0.16; N -2.19 -1.63 -0.34; Si 2.05 -0.87 -1.74; Si -3.00 -0.19 -0.43; Si 0.39 -3.02 -0.24; Si -2.00 1.82 -1.72; N -0.43 -3.09 -1.78; Si 0.81 1.65 -3.16; N -0.91 1.80 -3.12; N 1.62 3.36 0.03; N -3.14 0.57 -1.95; Si -2.13 -2.70 -1.66; N 1.51 -1.59 -3.20; N 3.57 1.86 -0.37; N 3.73 -0.59 -1.64"}, "other site 2": {"energy_over_the_lowest_site_eV": 0.101, "nearest_neighbours_A": "1 N at 1.96, 1 N at 2.24, 1 N at 2.38, 1 Si at 2.47, 1 Si at 2.48", "height_over_the_clean_slab's_outermost_atom_A": 0.39, "most_displaced_atom_of_the_slab": "N, by 0.45 Å", "adatom's_Bader_charge_e": 1.24, "adatom's_Hirshfeld_moment_muB": 2.07, "cell's_moment_muB": 2.0, "highest_filled_and_lowest_empty_level_at_the_sampled_k_points_from_the_vacuum_eV": {"r²SCAN+rVV10": [-5.47, -4.19]}, "atoms_around_the_adatom_A": "Mo 0.00 0.00 0.00; N -0.09 1.81 -0.77; N -1.45 -1.55 -0.70; N 1.92 -1.24 -0.66; Si 1.63 1.77 -0.56; Si -2.40 -0.13 -0.60; N -2.20 0.71 -2.15; Si -1.12 2.06 -2.12; N 2.16 1.10 -2.12; Si 1.41 -2.77 -0.91; Si 2.73 -0.52 -2.03; Si -1.36 -2.57 -2.06; N 0.34 -2.95 -2.18; N -0.12 2.03 -3.56; N 2.29 3.44 -0.39"}, "other site 3": {"energy_over_the_lowest_site_eV": 1.066, "nearest_neighbours_A": "3 N at 2.05", "height_over_the_clean_slab's_outermost_atom_A": 0.76, "most_displaced_atom_of_the_slab": "N, by 1.35 Å, with its neighbours 1 Si at 1.81, 1 Si at 1.85, 1 Mo at 2.05 Å", "adatom's_Bader_charge_e": 1.52, "adatom's_Hirshfeld_moment_muB": 2.6, "highest_filled_and_lowest_empty_level_at_the_sampled_k_points_from_the_vacuum_eV": {"r²SCAN+rVV10": [-4.86, -3.14]}, "atoms_around_the_adatom_A": "Mo 0.00 0.00 0.00; N 1.22 1.51 -0.64; N 0.69 -1.81 -0.64; N -1.92 0.31 -0.64; N 0.00 0.00 -2.57; Si 0.90 -1.46 -2.45; Si -1.72 -0.05 -2.45; Si 0.82 1.51 -2.45; Si 2.96 1.28 -1.09; Si -2.59 1.93 -1.09; Si -0.37 -3.21 -1.09; N -0.07 -2.78 -2.70; N -2.37 1.45 -2.70; N 2.44 1.33 -2.70; N -2.06 -3.31 -0.73; N -1.84 3.44 -0.73; N 3.90 -0.13 -0.73"}}, "clean_surface": {"band_edges_on_a_Γ_centred_3x3_mesh_from_the_vacuum_eV": {"r²SCAN+rVV10": [-6.19, -3.34], "HSE06+D3(BJ)": [-6.75, -3.02]}, "the_same_at_the_k_points_of_the_adatom's_runs,_which_can_miss_the_edges": {"r²SCAN+rVV10": [-6.19, -3.35], "HSE06+D3(BJ)": [-6.75, -3.03]}}, "free_atom": {"moment_muB": {"r²SCAN+rVV10": 6.0, "rev-vdW-DF2": 6.0, "PBEsol": 6.0, "HSE06+D3(BJ)": 6.0}}, "notes_on_the_results": {"doubts": ["The search in r²SCAN+rVV10 ended with a site or path that DFT hadn't converged and that might change a barrier.", "The search in r²SCAN+rVV10 stopped at its limit of paths or time, with rival routes untraced, so a barrier may be too high, and the direction that is called the easiest is only the easiest that was found.", "r²SCAN+rVV10 converged on a lower saddle than the one given, which the search's last paths don't include, so it may have missed a lower route.", "At the other site 3 an atom far from the adatom has moved by 0.9 Å, so its energy probably depends on the cell's size."]}, "run_times": ["r²SCAN+rVV10 relaxation of a clean slab (123 atoms): 97 s on 16 vCPUs (AMD EPYC).", "search for sites and paths on the learned potential PET-MAD-S v1.6.0 (124 atoms): 16,257 s on 8 vCPUs (AMD EPYC).", "r²SCAN+rVV10 single points that steer the search in the DFT code, 53 runs (124 atoms): 117 to 688 s each on 16 vCPUs (AMD EPYC, Intel Xeon).", "search for sites and paths on the learned potential PET-OMat-S v1.0.0, corrected to the DFT points so far, 12 runs (124 atoms): 6,209 to 18,534 s each on 16 vCPUs (AMD EPYC, Intel Xeon).", "r²SCAN+rVV10 points that settle a minimum, and its search for lower states, in the DFT code, 6 runs (124 atoms): 588 to 2,344 s each on 16 vCPUs (AMD EPYC, Intel Xeon).", "r²SCAN+rVV10 points that settle a saddle, and its search for lower states, in the DFT code, 15 runs (124 atoms): 254 to 4,206 s each on 16 vCPUs (AMD EPYC, Intel Xeon).", "r²SCAN+rVV10 single points that steer the search in the DFT code, 2 runs (124 atoms): 21 to 23 s each on one H100.", "r²SCAN+rVV10 points that settle a saddle, and its search for lower states, in the DFT code (124 atoms): 176 s on one H100.", "r²SCAN+rVV10 single point of a clean slab, with the search for lower states, in the DFT code (123 atoms): 93 s on 16 vCPUs (AMD EPYC).", "r²SCAN+rVV10 states of a free atom in the DFT code (1 atoms): 32 s on 8 vCPUs (AMD EPYC).", "r²SCAN+rVV10 single point of a clean slab, for its band edges, in the DFT code (123 atoms): 9 s on one H200.", "r²SCAN+rVV10 single points for the adatom's vibrations in the DFT code, 2 runs (124 atoms): 24 to 25 s each on one H100.", "rev-vdW-DF2 relaxation of a clean slab, 2 runs (123 atoms): 43 to 146 s each on 16 vCPUs (AMD EPYC).", "rev-vdW-DF2 single point of a clean slab, with the search for lower states, in the DFT code (123 atoms): 86 s on 16 vCPUs (AMD EPYC).", "rev-vdW-DF2 states of a free atom in the DFT code (1 atoms): 24 s on 8 vCPUs (AMD EPYC).", "rev-vdW-DF2 points that settle a minimum, and its search for lower states, in the DFT code, 3 runs (124 atoms): 32 to 46 s each on one H100.", "rev-vdW-DF2 points that settle a saddle, and its search for lower states, in the DFT code (124 atoms): 37 s on one H100.", "PBEsol relaxation of a clean slab, 2 runs (123 atoms): 29 to 96 s each on 16 vCPUs (AMD EPYC).", "PBEsol single point of a clean slab, with the search for lower states, in the DFT code (123 atoms): 79 s on 16 vCPUs (AMD EPYC).", "PBEsol states of a free atom in the DFT code (1 atoms): 13 s on 8 vCPUs (AMD EPYC).", "PBEsol points that settle a minimum, and its search for lower states, in the DFT code, 3 runs (124 atoms): 32 to 59 s each on one H100.", "PBEsol points that settle a saddle, and its search for lower states, in the DFT code (124 atoms): 37 s on one H100.", "HSE06+D3(BJ) single point of a clean slab, with the search for lower states, in the DFT code (123 atoms): 34 s on one H100.", "HSE06+D3(BJ) states of a free atom in the DFT code (1 atoms): 25 s on 8 vCPUs (AMD EPYC).", "HSE06+D3(BJ) single point of a clean slab, for its band edges, in the DFT code (123 atoms): 9 s on one H100.", "HSE06+D3(BJ) single points, with the search for lower states, in the DFT code (124 atoms): 79 s on one H100."]}